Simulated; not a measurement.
{"formula": "ZnIn6Sb2", "space_group": "P-62m", "property": "electric field gradients and quadrupole couplings", "method": {"name": "r²SCAN+rVV10", "program": "dft", "known_error": "In our tests on 74 crystals, 83 quadrupole couplings of various elements lay typically 10% from the measured ones, and within 25% four times in five, though small ones can be far off."}, "notes": ["The gradients are for atoms at rest. Vzz is the tensor's principal value of largest size. A coupling is the size of eQVzz/h, for the isotope's tabulated quadrupole moment Q (Stone, IAEA, INDC(NDS)-0833, 2021). A site's number counts its element's sites in the structure's order.", "Spin–orbit coupling is left out, which can move the gradients at and beside In and Sb. In our tests it moved some heavy elements' by next to nothing, and Bi's in Bi₂Se₃ by over half.", "At Zn, In1 and In2, a coarser mesh of k-points may change the gradient by up to a quarter, or by 0.04 × 10²¹ V/m² where it is small."], "values": {"sites": {"Zn": {"Vzz_1e21_V_per_m2": -0.93, "asymmetry": 0.0, "isotope": "67Zn", "quadrupole_coupling_size_MHz": 2.74, "highest_NQR_line_MHz": 0.821}, "In1": {"Vzz_1e21_V_per_m2": 2.01, "asymmetry": 0.63, "isotope": "115In", "quadrupole_coupling_size_MHz": 37.6, "highest_NQR_line_MHz": 6.06}, "In2": {"Vzz_1e21_V_per_m2": 1.95, "asymmetry": 0.25, "isotope": "115In", "quadrupole_coupling_size_MHz": 36.5, "highest_NQR_line_MHz": 6.04}, "Sb": {"Vzz_1e21_V_per_m2": -7.37, "asymmetry": 0.0, "Vzz_axis": "along c", "isotope": "121Sb", "quadrupole_coupling_size_MHz": 96.8, "highest_NQR_line_MHz": 29.0}}}, "structure": {"cell": {"a": 7.851, "c": 4.39}, "sites": [["Zn", "1a", 0, 0, 0], ["In", "3f", 0.3866, 0, 0], ["In", "3g", 0.7583, 0, 0.5], ["Sb", "2d", "1/3", "2/3", 0.5]], "relaxed_in": "r²SCAN+rVV10", "starting_structure": "a calculated one from the Alexandria database"}, "ground_state": {"method": "r²SCAN+rVV10", "program": "dft", "energy_above_hull_meV_per_atom": 124, "magnetic_order": "none"}, "notes_on_the_results": {"notes": ["By Löwdin's projections, Sb's p orbital along the axis of Vzz holds 1.16 electrons, and the two across it 1.06 each on average. These counts move charge from anions to cations, so they compare only between sites with like neighbours, and to about 0.03 electron. In our tests an imbalance of under 0.2 electron followed the gradient poorly."]}, "run_times": {"this_property": ["r²SCAN+rVV10 single point with electric field gradients, 2 runs (9 atoms): 16 s (960 k-points) and 30 s (2,299 k-points) on 16 vCPUs (Intel Xeon).", "r²SCAN+rVV10 single point (9 atoms, 588 k-points): 74 s on 4 vCPUs (Intel Xeon).", "Together these used 17 vCPU-minutes."]}}